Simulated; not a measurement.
{"material": "amorphous Sn₁₄As₅Se₇₂Te₉", "nominal_atomic_percent": {"As": 5.0, "Se": 72.0, "Sn": 14.0, "Te": 9.0}, "how_its_cells_were_made": "A learned potential (a NEP) cooled 6 melts of about 100 atoms (starting temperature 1200 K) at 0.7 K/ps, under 0.3 GPa, and another, PET-MAD, annealed them. VASP, in r²SCAN+rVV10 without spin, then relaxed each glass's atoms and volume at 0 K. The melts were cooled under a load, which was chosen to bring six trial glasses near their measured densities. So fast a quench leaves more disorder than a real glass has, and the composition may really crystallise or unmix.", "cell": "Number 2 of 6. One cell's values scatter about the glass's.", "atoms_in_the_cell": {"As": 6, "Se": 73, "Sn": 14, "Te": 9}, "structure": {"method": "A learned potential's quench, last relaxed in r²SCAN+rVV10 by our DFT code.", "cubic_cell_side_angstrom": 14.743, "positions_angstrom": {"As": [[10.26, 13.68, 13.96], [1.47, 4.59, 0.07], [1.66, 11.83, 6.29], [6.64, 12.24, 6.61], [14.21, 5.88, 9.32], [1.27, 11.46, 1.55]], "Se": [[1.59, 4.91, 12.44], [0.86, 3.85, 9.25], [2.6, 12.46, 12.68], [4.33, 1.48, 13.55], [0.32, 3.93, 3.19], [7.11, 7.46, 14.56], [1.48, 13.22, 14.59], [11.9, 11.44, 11.62], [12.19, 8.87, 6.57], [0.92, 0.54, 12.06], [0.78, 6.61, 6.07], [7.78, 2.27, 9.51], [14.71, 13.92, 10.38], [8.43, 5.52, 8.62], [12.78, 11.43, 0.58], [0.38, 2.52, 5.11], [8.48, 0.49, 13.37], [6.74, 1.06, 1.97], [11.44, 7.31, 11.15], [8.2, 11.39, 8.23], [8.29, 13.09, 5.03], [14.74, 10.23, 9.09], [11.52, 1.04, 8.3], [8.96, 7.75, 8.18], [4.75, 7.82, 2.12], [5.43, 3.02, 2.16], [6.66, 3.85, 12.38], [2.01, 12.99, 9.65], [3.08, 6.86, 12.43], [11.17, 14.33, 10.14], [13.95, 11.93, 6.36], [10.42, 10.24, 3.94], [11.52, 4.1, 0.37], [4.78, 9.72, 12.17], [9.28, 4.09, 0.99], [11.07, 7.79, 0.62], [10.11, 0.12, 6.66], [3.72, 2.26, 3.55], [1.89, 9.6, 0.17], [2.51, 7.55, 10.29], [2.21, 13.16, 4.37], [14.23, 9.08, 3.59], [4.73, 5.61, 8.01], [5.27, 12.19, 0.47], [5.85, 14.33, 7.51], [6.6, 12.74, 3.42], [4.17, 1.67, 9.68], [6.07, 13.29, 10.82], [5.3, 6.15, 0.47], [2.38, 13.78, 7.46], [12.22, 0.42, 14.35], [13.66, 13.53, 2.96], [9.74, 6.72, 12.64], [6.55, 10.38, 3.69], [6.98, 2.79, 5.42], [3.21, 11.52, 3.0], [14.6, 2.75, 14.6], [11.37, 1.94, 3.83], [7.87, 6.45, 4.06], [2.98, 6.93, 3.32], [10.81, 3.37, 11.56], [14.41, 6.14, 0.66], [11.6, 6.02, 4.05], [8.53, 10.91, 13.55], [0.99, 9.34, 10.96], [2.65, 0.71, 2.09], [4.43, 10.48, 8.31], [13.42, 6.0, 11.65], [5.48, 7.37, 6.5], [12.25, 5.01, 8.15], [9.53, 13.52, 1.54], [12.57, 9.16, 8.85], [3.97, 3.96, 6.55]], "Sn": [[6.78, 9.23, 8.57], [4.76, 14.68, 0.76], [11.66, 0.11, 2.05], [8.89, 6.62, 1.63], [3.95, 14.6, 11.6], [6.2, 11.78, 12.86], [7.83, 1.17, 7.2], [12.11, 9.52, 2.18], [12.96, 6.44, 6.17], [9.49, 1.25, 11.15], [1.02, 7.92, 1.92], [12.51, 3.96, 2.75], [1.41, 4.24, 6.77], [8.74, 4.87, 11.12]], "Te": [[6.63, 8.31, 11.19], [8.98, 4.45, 5.09], [8.52, 9.76, 2.24], [13.47, 14.21, 5.43], [14.19, 2.67, 12.1], [9.63, 10.32, 11.32], [13.36, 10.1, 13.21], [3.71, 9.2, 6.22], [4.54, 3.82, 10.94]]}}, "density": {"method": "The volume that VASP's r²SCAN+rVV10 gave after the learned potential's quench.", "known_error": "It was about 4% under the measured density in 32 chalcogenide glasses and films.", "g_per_cm3": 4.68}, "thermal_conductivity": {"method": "Calculated by the harmonic theory of Allen and Feldman, in r²SCAN+rVV10 without spin, by our plane-wave PAW DFT code. That relaxed the cell's atoms again at its volume, to 0.003 eV/Å, and found its force constants by perturbation theory, at 300 eV and Γ. They were interpolated to 4×4×4 wavevectors, with the long-ranged forces of the Born charges. A mode's diffusivity sums its couplings to the others by the heat flux, and we gave that sum's delta function a Gaussian's standard deviation of 0.31 meV, which is four spacings of the lower half of the modes. The modes have Bose–Einstein statistics, and the structure is frozen at every temperature. Anharmonicity, the long free paths of sound waves, any electrons' heat and a film's interfaces are left out.", "known_error": "It usually reads low, and it failed its check on changes. For about 35 chalcogenide glasses and films at room temperature, it gave a median of about 0.75 of the measured value, and 0.6 to 1.15 for eight in ten. Most bulk selenides read about 0.7, as did Ge₂Sb₂Te₅, the best-measured film, while one laboratory's films and two Te-rich glasses mostly read high. It followed the changes among bulk Ge–Ga–Se glasses, but among like tellurides it did worse than assuming none. Other temperatures are unchecked, and many such glasses soften or crystallise below 600 K.", "at_300_k_w_per_m_k": 0.139, "along_x_y_and_z_at_300_k_w_per_m_k": [0.128, 0.135, 0.155], "by_temperature_w_per_m_k": {"100 K": 0.129, "150 K": 0.135, "200 K": 0.138, "250 K": 0.139, "300 K": 0.139, "400 K": 0.14, "500 K": 0.14, "600 K": 0.141}}, "dielectric_response": {"method": "Perturbation theory in r²SCAN+rVV10 by our DFT code, on one shifted k-point, with the ions' part from the harmonic modes at Γ. One soft mode can dominate that part in a cell.", "known_error": "These weren't checked against measurements, and defect levels in a quenched cell's gap can inflate them. In 99 chalcogenide cells the electronic constant was a median 6% above that of a method in VASP, and the static one 9%. In this cell, the program warned that the k-points may be too few for this response.", "electronic_dielectric_constant": 8.98, "static_dielectric_constant": 13.4, "mean_born_charges_e": {"As": 1.79, "Se": -0.81, "Sn": 3.05, "Te": 0.61}}, "run_times": ["r²SCAN+rVV10 relaxation, perturbation theory with a field and Allen–Feldman sums in our DFT code (102 atoms): 2,690 s on 16 vCPUs (AMD EPYC)."]}